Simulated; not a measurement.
{"formula": "BaPb3S4", "space_group": "Cmmm", "property": "effective masses", "method": {"name": "r²SCAN+rVV10 without spin–orbit coupling or phonons, as the bare bands' conductivity masses, averaged over each edge's carriers at 300 K", "program": "The DFT code and BoltzTraP2 26.3.1"}, "notes": ["A carrier's mass is the harmonic mean over directions.", "The distance to the next band is the least at one k-point, among the states within 0.1 eV of the edge.", "Spin–orbit coupling on its heavy atoms can change the masses markedly.", "The remaining notes are on the crystal's structure and ground state.", "Without spin–orbit coupling, the gap in r²SCAN+rVV10 of a compound of Pb, Bi or Po can be far wider than the real one, as it is in PbTe and Bi₂Te₃.", "With spin–orbit coupling a gap in r²SCAN+rVV10 is usually too narrow, so it needn't be nearer the real one than the gap without."], "caution": "Some of these results are doubtful; see the notes after them.", "structure": {"cell": {"a": 8.57, "b": 12.107, "c": 4.285}, "sites": [["Ba", "2a", 0, 0, 0], ["Pb", "2b", 0.5, 0, 0], ["Pb", "4f", 0.25, 0.25, 0.5], ["S", "4h", 0.259, 0, 0.5], ["S", "4i", 0, 0.2545, 0]], "relaxed_in": "r²SCAN+rVV10", "starting_structure": "a calculated one from the Alexandria database"}, "values": {"electron_mass_mₑ": 0.21, "electron_masses_by_direction_mₑ": {"along c": 0.15, "along a": 0.16, "along b": 0.75}, "electron_density_of_states_mass_mₑ": 0.33, "effective_density_of_conduction_states_at_300_K_per_cm3": 4.7e+18, "conduction_bottom_at": "Γ", "distance_to_the_next_conduction_band_eV": 0.3, "hole_mass_mₑ": 0.2, "hole_masses_by_direction_mₑ": {"along c": 0.19, "along a": 0.2, "along b": 0.21}, "hole_density_of_states_mass_mₑ": 0.28, "effective_density_of_valence_states_at_300_K_per_cm3": 3.7e+18, "valence_top_at": "Γ", "distance_to_the_next_valence_band_eV": 1.02}, "ground_state": {"method": "r²SCAN+rVV10", "program": "dft", "energy_above_hull_meV_per_atom": 15, "magnetic_order": "none"}, "notes_on_the_results": {"on_the_method": {"known_error": "Spin–orbit coupling takes much of this crystal's gap, so these masses can be far off, which our tests don't cover."}}, "run_times": {"this_property": ["r²SCAN+rVV10 single point with band energies (8 atoms, 54 k-points, bands at 48 k-points): 9 s on 4 vCPUs (AMD EPYC).", "r²SCAN+rVV10 single point with band energies, 5 runs (8 atoms, 54 k-points): from 6 s (bands at 172 k-points) to 13 s (bands at 320 k-points) on 16 vCPUs (Intel Xeon), summing to 43 s.", "BoltzTraP2, band interpolation and Boltzmann transport (8 atoms, 3 bands, 691 irreducible k-points): 19 s on 4 vCPUs (AMD EPYC).", "Together these used 13 vCPU-minutes."]}}